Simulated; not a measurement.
{"formula": "Rb2TlMo3F12", "space_group": "C2/m", "property": "band gap", "method": {"name": "HSE06, without phonons or spin–orbit coupling", "program": "dft", "known_error": "In our one test on a magnet of a 4d or 5d metal HSE06's gap was about 2 eV wider than the measured one, and in 44 magnetic insulators of 3d metals it missed by 0.7 eV on average."}, "notes": ["The least direct gap is taken within one spin.", "Spin–orbit coupling, which is left out, may narrow this gap.", "In our tests on 202 insulators with thallium, it took 0.15 eV off the gap in the median, and up to 1.0.", "Excitations within a partly filled d shell can absorb light far below this gap.", "An atomic sphere holds only a third to three quarters of a 4d or 5d ion's spin.", "Coordinates of k are in the reciprocal axes of the conventional cell.", "The remaining notes are on the crystal's structure and ground state.", "The gap in r²SCAN+U may be too narrow, but a U on Mo or W can also open a gap in a crystal that is really a metal.", "r²SCAN+U can choose the wrong magnetic order, or give one to a crystal that really has none."], "caution": "The crystal's structure or ground state is in some doubt; see the notes after the results.", "structure": {"cell": {"a": 13.451, "b": 7.754, "c": 7.516, "beta": 120.04}, "sites": [["Rb", "4i", 0.3387, 0, 0.0933], ["Tl", "2a", 0, 0, 0], ["Mo", "2c", 0, 0, 0.5], ["Mo", "4f", 0.25, 0.25, 0.5], ["F", "4i", 0.1235, 0, 0.7977], ["F", "4i", 0.3126, 0, 0.5763], ["F", "8j", 0.0822, 0.1897, 0.424], ["F", "8j", 0.2011, 0.2141, 0.1987]], "relaxed_in": "r²SCAN+U (U = 2.7 eV on Mo)", "starting_structure": "a calculated one from the Alexandria database"}, "values": {"band_gap_eV": 3.41, "gap_type": "between opposite spins", "valence_top_at": "zone-boundary point k = (1, 0, 0)", "conduction_bottom_at": "zone-boundary point k = (0, 0, 0.5)", "least_direct_gap_eV": 3.57, "least_direct_gap_at": "Γ", "band_gap_with_spin_orbit_eV": null, "sizes_of_the_largest_moments_within_atomic_spheres_μB": {"Mo": 1.71}}, "ground_state": {"method": "r²SCAN+U", "program": "dft", "energy_above_hull_meV_per_atom": 16, "band_gap_eV": 3.73, "band_gap_with_spin_orbit_eV": 3.64, "magnetic_order": "ferrimagnetic"}, "notes_on_the_results": {"notes": ["The valence top is in the majority spin, and the conduction bottom in the other.", "HSE06 with spin–orbit coupling isn't set up here for magnets. The change that the coupling makes in r²SCAN+U would leave a gap of 3.33 eV, but what it does to this partly filled shell there needn't hold in HSE06.", "The remaining notes are on the crystal's structure and ground state.", "The crystal's relaxation began in space group R-3m with 18 atoms in the primitive cell, and didn't keep that symmetry.", "In rougher runs, whose k-points may differ, another magnetic order lies only 0.2 meV per Mo above the one that is given, and has a gap in r²SCAN+U that is about 0.3 eV wider."]}, "run_times": {"this_property": ["HSE06 single point with band energies (18 atoms, 16 k-points, bands at 4 k-points, spin-polarised): 21 s on 16 vCPUs (AMD EPYC).", "PBEsol+U single point (18 atoms, 8 k-points, spin-polarised): 11 s on 4 vCPUs (Intel Xeon).", "HSE06 single point (18 atoms, 16 k-points, spin-polarised): 22 s on 16 vCPUs (Intel Xeon).", "Together these used 12 vCPU-minutes."]}}